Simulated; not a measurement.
{"formula": "V2Cr4Ga3N3", "space_group": "C2/c", "property": "magnetic ground state among collinear orders", "method": {"name": "r²SCAN", "program": "dft", "known_error": "On metals of V to Ni other than oxides and halides in our tests, it told rightly whether a magnet has a net moment or is an antiferromagnet in 82 of 96, made strong magnets' net moments 14% too large on average, and gave moments to 13 of 22 that have no magnetic order. Its competing phases and elements may have used any of our builds. Put on one zero, their energies agreed within 0.13 meV per atom in nine of ten, but about one magnetic run in fifty ended in another state."}, "notes": ["The moments are spins alone, and a site's is that within a sphere whose radius is about 0.4 of its atom's shortest bond.", "A label such as Cr1 counts that element's sites, in the structure's order.", "Plain r²SCAN's moments in the antiferromagnetic metals that we tested were about right where the measured ones are large, but 1 to 2 μB too high where those are about 2 μB or less. Plain r²SCAN also gives moments, small or large, to many metals that have no magnetic order."], "caution": "Some of these results are doubtful; see the notes after them.", "structure": {"cell": {"a": 8.701, "b": 5, "c": 13.315, "beta": 102.65}, "sites": [["V", "8f", 0.0552, 0.0841, 0.9154], ["Cr", "8f", 0.1135, 0.4175, 0.0906], ["Cr", "8f", 0.2194, 0.4157, 0.4094], ["Ga", "4e", 0, 0.5888, 0.25], ["Ga", "8f", 0.1638, 0.0802, 0.2499], ["N", "4c", 0.25, 0.25, 0], ["N", "8f", 0.0847, 0.2539, 0.4999]], "relaxed_in": "r²SCAN", "starting_structure": "a calculated one from the Open Quantum Materials Database"}, "values": {"magnetic_order": "antiferromagnetic", "kind_of_order_is_decided_in_this_method": true, "net_moment_μB_per_formula_unit": 0.0, "site_moments_μB": {"V": [1.16, -1.16], "Cr1": [2.31, -2.31, 2.23, -2.23], "Cr2": [2.31, -2.31, 2.23, -2.23]}, "list_of_orders": [{"order": "the ground state's order (spins opposed in all of the V–V pairs at 2.78 Å, half of the Cr1–V pairs at 2.82 Å, half of the Cr2–V pairs at 2.83 Å, 2/3 of the Cr1–Cr2 pairs at 2.87 Å, all at 2.89 Å, all of the V–V pairs at 4.01 Å, half of the Cr1–V pairs at 4.03 Å and half of the Cr2–V pairs at 4.04 Å)", "energy_meV_per_magnetic_atom": -34}, {"order": "spins opposed in all of the V–V pairs at 2.78 Å, half of the Cr1–V pairs at 2.82 Å, half of the Cr2–V pairs at 2.83 Å, all of the Cr1–Cr2 pairs at 2.87 Å, all at 2.89 Å, all of the V–V pairs at 4.01 Å, half of the Cr1–V pairs at 4.03 Å and half of the Cr2–V pairs at 4.04 Å (0.7 μB on V)", "energy_meV_per_magnetic_atom": -9.7}, {"order": "spins opposed in all of the V–V pairs at 2.78 Å, all of the Cr1–V pairs at 2.82 Å, none of the Cr2–V pairs at 2.83 Å, 2/3 of the Cr1–Cr2 pairs at 2.87 Å, all at 2.89 Å, all of the V–V pairs at 4.01 Å, all of the Cr1–V pairs at 4.03 Å and none of the Cr2–V pairs at 4.04 Å (0.9 μB on V)", "energy_meV_per_magnetic_atom": -4.3}, {"order": "Cr opposed to V (spins opposed in none of the V–V pairs at 2.78 Å, all of the Cr1–V pairs at 2.82 Å, all of the Cr2–V pairs at 2.83 Å, none of the Cr1–Cr2 pairs at 2.87 Å, none at 2.89 Å, none of the V–V pairs at 4.01 Å, all of the Cr1–V pairs at 4.03 Å and all of the Cr2–V pairs at 4.04 Å)", "energy_meV_per_magnetic_atom": 0}, {"order": "spins opposed in none of the V–V pairs at 2.78 Å, all of the Cr1–V pairs at 2.82 Å, none of the Cr2–V pairs at 2.83 Å, 2/3 of the Cr1–Cr2 pairs at 2.87 Å, none at 2.89 Å, all of the V–V pairs at 4.01 Å, all of the Cr1–V pairs at 4.03 Å and all of the Cr2–V pairs at 4.04 Å", "energy_meV_per_magnetic_atom": 21}]}, "ground_state": {"method": "r²SCAN", "program": "dft", "energy_above_hull_meV_per_atom": 50}, "notes_on_the_results": {"notes": ["By their coarse meshes of k-points, the list's energies can be several meV off.", "Spins are opposed in all of the V–V pairs at 2.77 Å and in half of the Cr1–V pairs at 2.82 Å. The pairs that N bridges at over 140° are V–N–V at 4.00 Å (180°), all opposed; Cr–N–V at 4.04 Å (177°), half opposed; and Cr–N–Cr at 4.09 Å (179 to 180°), half opposed.", "This is the lowest state found from 71 collinear starts. The list's distances and energies, per V or Cr atom, are from rougher runs with fewer k-points, on the structure relaxed from parallel spins. With the two compared states relaxed and with the full k-points, this state lies 42 meV per V or Cr atom below the state that parallel spins led to. Some spins of a parallel start turned over by themselves, so there is no relaxed parallel state to compare with. The list leaves out further states, from −4.1 up.", "By our own fit to the orders' energies, the couplings compete. So a non-collinear order, which this search leaves out, may be lower.", "In its magnetic order, a distortion shifts atoms by up to 0.04 Å, which is averaged out in the structure that is given. Before that averaging, half of Cr2 has 3 N (1 at 2.00, 1 at 2.02 and 1 at 2.03 Å) and half has 3 N (1 at 2.05, 1 at 2.06 and 1 at 2.07 Å); half of Cr1 has 3 N (1 at 2.00 and 2 at 2.03 Å) and half has 3 N (1 at 2.04, 1 at 2.06 and 1 at 2.07 Å)."]}}